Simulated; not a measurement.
{"formula": "Sc3Rh2In3", "space_group": "P-62m", "property": "plasma frequency and Fermi velocity", "method": {"name": "r²SCAN", "program": "The DFT code and BoltzTraP2 26.3.1", "known_error": "In our tests on 28 metals, its plasma frequencies missed the measured ones by 13% in the median and were mostly too high, most of all in the magnets Fe and FeSn, at 1.7 and 2.6 times the measured."}, "notes": ["BoltzTraP2 interpolated the bands from 315 irreducible k-points. The sums over the Fermi surface are at 300 K, without spin–orbit coupling. The plasma frequency is Drude's, unscreened. All electrons are taken to have one mean free path λ, which isn't calculated. Correlations that make electrons heavier are left out."], "values": {"plasma_frequency_eV": 4.31, "rms_fermi_velocity_1e5_m_per_s": 5.1, "resistivity_times_mean_free_path_1e-16_ohm_m2": 14.4, "lowest_plasma_frequency_eV": 3.67, "highest_plasma_frequency_eV": 5.36, "resistivity_times_mean_free_path_along_best_axis_1e-16_ohm_m2": 10.6, "resistivity_times_mean_free_path_along_worst_axis_1e-16_ohm_m2": 17.6}, "structure": {"cell": {"a": 7.398, "c": 3.333}, "sites": [["Sc", "3f", 0.4221, 0, 0], ["Rh", "2d", "1/3", "2/3", 0.5], ["In", "3g", 0.7645, 0, 0.5]], "relaxed_in": "r²SCAN", "starting_structure": "a calculated one, made by putting other elements into a structure from the Materials Project or the Crystallography Open Database and relaxing it with the learned potential PET-OMat"}, "ground_state": {"method": "r²SCAN", "program": "dft", "energy_above_hull_meV_per_atom": 22, "magnetic_order": "none"}, "notes_on_the_results": {"notes": ["The plasma frequency is 3.67 eV in the ab plane and 5.36 along c, with a root mean square of 4.31. On their own k-mesh, these sums have 0.54 states per eV and atom at the Fermi level.", "The resistivity times λ is 17.6 × 10⁻¹⁶ Ω m² in the ab plane and 10.6 along c, with a harmonic mean of 14.4."]}, "run_times": {"this_property": ["r²SCAN single point with band energies, 2 runs (8 atoms, 324 k-points): 22 s (bands at 64 k-points) and 30 s (bands at 132 k-points) on 4 vCPUs (AMD EPYC).", "r²SCAN single point with band energies, 3 runs (8 atoms, 324 k-points): from 14 s (bands at 315 k-points) to 22 s (bands at 320 k-points) on 16 vCPUs (AMD EPYC), summing to 56 s.", "BoltzTraP2, band interpolation and Boltzmann transport, 3 runs (8 atoms, 6 bands): from 6 s (315 irreducible k-points) to 8 s (132 irreducible k-points) on 4 vCPUs (AMD EPYC), summing to 21 s.", "Together these used 20 vCPU-minutes."]}}